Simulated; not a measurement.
{"material": "amorphous Si₆₃Ge₃₇ oxide", "family": "silicate glasses and oxynitrides", "design": {"base": "Si", "second": "Ge", "second_percent": 37, "third": null, "third_percent": 0, "fourth": null, "fourth_percent": 0, "nitrogen": 0}, "nominal_atomic_percent": {"Ge": 12.33, "O": 66.67, "Si": 21.0}, "method": "One cell of this glass, which learned potentials quenched from the melt and DFT then relaxed. One cell's values scatter about the glass's. Springs kept the hot anions from pairing. So fast a quench leaves more disorder than a real glass has, and the composition may really crystallise or unmix. VASP then calculated the cells in r²SCAN+rVV10 at one k-point, without spin. A cell counts as relaxed if no force is over 0.15 eV/Å. A learned potential proposes how the ions follow a strain or a field, and directions in which it slides are pinned. That can leave one cell's modulus a fifth too high. The moduli are Voigt's averages, an upper bound. Neighbours are counted within 1.32 times the cation's usual distance to its three nearest anions, and their means are over the cations. The mean bond length averages each kind of bond's median. The formation energy is from the elements' crystals and molecules, whose runs had their own cutoff and k-meshes, with no correction. The electrons' responses are plain r²SCAN's. The spectrum is of independent electrons on a finer mesh, with the empty bands raised by HSE06's shift. Tauc's line is fitted where α is 30,000 to 200,000 per cm, and no gap is given where it ends well below the cells' lowest transitions. The index is at 633 nm, from ε∞ in a finite field, with that spectrum's dispersion.", "check_against_measurements": {"summary": "Against measurements on dense films and bulk glasses of oxides and oxynitrides, this method's mean error, and its root-mean-square error in a change, were: density 1% low and 5% (45 cases); Young's modulus 18% low and 21% (29 cases); index 1% high and 3% (34 cases); dielectric constant κ 3% low and 37% (76 cases); Tauc gap 13% low and 23% (31 cases, and 1 with no value). Over amorphous materials of all sorts, they were 1% high and 2% for 50 bond lengths, and 1% high and 13% for 53 coordination numbers. No formation energy or thermal conductivity was compared.", "properties": {"density": {"bar": "met", "least_change_taken_as_resolved": "12%"}, "Young's modulus": {"bar": "missed, with an error in a change of 21% (23% among films), against a bar of 11% and 64% for predicting no change", "least_change_taken_as_resolved": "26%"}, "refractive index": {"bar": "missed, with an error in a change of 4.1% among films, against a bar of 3.5% and 19% for predicting no change", "least_change_taken_as_resolved": "7%"}, "dielectric constant κ": {"bar": "missed, with an error in a change of 37% (45% among films), against a bar of 15% and 90% for predicting no change", "least_change_taken_as_resolved": "57%"}, "Tauc gap": {"bar": "missed, with an error in a change of 23%, against a bar of 9% and 39% for predicting no change", "least_change_taken_as_resolved": "26%"}, "mean bond length": {"bar": "missed, with an error in a change of 2.7% among films, against a bar of 2% and 22% for predicting no change", "least_change_taken_as_resolved": "4%"}, "mean coordination number": {"bar": "missed, with an error in a change of 13% (15% among films), against a bar of 10% and 69% for predicting no change", "least_change_taken_as_resolved": "17%"}}}, "atoms_in_the_cell": {"Ge": 12, "O": 66, "Si": 21}, "density_g_per_cm3": 2.77, "youngs_modulus_gpa": 61.739, "mean_coordination": 4.0, "mean_bond_length_angstrom": 1.666, "formation_energy_ev_per_atom": -2.518, "static_dielectric_constant": 4.231, "refractive_index": 1.514, "tauc_gap_ev": 6.309, "bulk_modulus_gpa": 36.187, "shear_modulus_gpa": 25.393, "electronic_dielectric_constant": 2.263, "hse06_gap_between_levels_at_gamma_ev": 6.121, "failures": [], "structure_from_the_learned_potential": {"cubic_cell_side_angstrom": 11.523, "positions_angstrom": {"Ge": [[3.527, 5.633, 1.907], [10.876, 1.385, 7.277], [4.789, 0.598, 7.925], [11.297, 5.664, 4.757], [6.399, 8.085, 9.654], [2.575, 9.525, 6.171], [9.9, 7.837, 6.623], [2.156, 9.875, 1.103], [10.619, 1.421, 2.892], [7.814, 5.873, 5.62], [2.785, 6.603, 4.697], [4.483, 3.345, 9.079]], "O": [[3.586, 5.92, 6.075], [3.004, 11.134, 1.93], [10.513, 0.592, 8.77], [0.608, 6.03, 10.465], [9.603, 2.427, 3.885], [2.803, 2.897, 8.9], [4.791, 3.569, 5.493], [10.553, 8.64, 8.008], [0.408, 10.138, 1.32], [5.302, 9.289, 10.238], [3.103, 2.139, 4.074], [2.237, 10.923, 5.163], [0.547, 0.964, 3.749], [2.346, 3.29, 6.32], [9.842, 11.49, 2.356], [9.06, 9.057, 5.686], [1.948, 8.583, 2.317], [10.93, 4.147, 5.525], [8.784, 6.823, 1.318], [7.935, 8.024, 10.482], [8.79, 6.506, 6.95], [2.229, 8.167, 5.158], [3.169, 6.148, 9.88], [4.578, 6.22, 0.653], [1.941, 5.642, 1.219], [7.652, 11.126, 1.166], [10.908, 5.426, 1.122], [6.837, 8.618, 1.259], [0.278, 10.097, 9.784], [1.407, 9.838, 7.421], [11.231, 7.082, 5.771], [7.804, 7.147, 4.395], [4.155, 9.313, 6.856], [2.176, 2.18, 1.49], [9.521, 2.211, 6.54], [4.762, 4.147, 10.589], [4.852, 4.579, 7.917], [10.041, 5.693, 3.522], [0.125, 9.89, 4.025], [5.775, 6.491, 9.856], [7.788, 9.662, 3.424], [10.951, 7.822, 2.5], [11.071, 2.276, 1.461], [3.898, 4.019, 2.404], [4.75, 11.47, 0.004], [0.752, 0.993, 10.933], [9.877, 0.017, 11.152], [3.976, 1.21, 6.495], [1.476, 5.08, 8.133], [5.467, 10.589, 2.453], [4.678, 1.589, 2.071], [5.469, 1.931, 8.834], [6.156, 5.816, 6.046], [2.854, 9.66, 11.051], [1.388, 7.727, 8.774], [8.27, 4.228, 5.266], [3.798, 11.201, 9.06], [6.044, 11.033, 7.397], [1.413, 5.629, 4.176], [6.394, 9.162, 5.503], [11.366, 0.169, 6.109], [9.371, 9.28, 0.802], [0.883, 3.634, 11.29], [3.836, 6.617, 3.306], [6.523, 8.461, 7.96], [0.407, 2.625, 7.891]], "Si": [[0.682, 11.248, 4.783], [7.764, 8.747, 4.747], [3.557, 2.502, 5.577], [4.523, 0.069, 1.604], [4.855, 4.949, 6.352], [0.723, 5.158, 0.288], [1.675, 6.23, 9.278], [9.577, 3.255, 5.286], [3.407, 2.498, 2.509], [1.739, 3.501, 7.81], [4.186, 10.417, 10.433], [10.159, 6.462, 2.093], [5.769, 9.487, 6.943], [6.915, 10.009, 2.099], [11.157, 0.043, 10.157], [9.259, 10.899, 0.961], [0.389, 9.09, 2.633], [8.231, 8.144, 0.559], [4.558, 5.775, 10.62], [0.869, 2.203, 0.522], [0.517, 9.07, 8.53]]}}, "structure_relaxed_by_dft": {"cubic_cell_side_angstrom": 11.47, "positions_angstrom": {"Ge": [[3.529, 5.637, 1.911], [10.812, 1.371, 7.244], [4.781, 0.593, 7.891], [11.25, 5.62, 4.753], [6.396, 8.033, 9.577], [2.569, 9.512, 6.147], [9.86, 7.81, 6.599], [2.131, 9.803, 1.089], [10.569, 1.426, 2.864], [7.765, 5.852, 5.594], [2.769, 6.59, 4.692], [4.467, 3.321, 9.068]], "O": [[3.54, 5.901, 6.083], [2.96, 11.082, 1.91], [10.471, 0.538, 8.717], [0.609, 6.065, 10.43], [9.557, 2.419, 3.867], [2.789, 2.86, 8.876], [4.764, 3.566, 5.474], [10.508, 8.614, 7.987], [0.386, 10.081, 1.32], [5.293, 9.24, 10.144], [3.085, 2.131, 4.049], [2.249, 10.9, 5.118], [0.566, 0.967, 3.688], [2.317, 3.261, 6.298], [9.77, 11.448, 2.352], [9.024, 9.026, 5.652], [1.933, 8.511, 2.31], [10.877, 4.107, 5.529], [8.724, 6.771, 1.32], [7.929, 7.975, 10.413], [8.752, 6.473, 6.924], [2.2, 8.153, 5.141], [3.167, 6.126, 9.838], [4.578, 6.236, 0.66], [1.943, 5.635, 1.22], [7.593, 11.07, 1.13], [10.86, 5.392, 1.134], [6.783, 8.566, 1.221], [0.302, 10.034, 9.778], [1.398, 9.844, 7.391], [11.196, 7.047, 5.758], [7.771, 7.112, 4.354], [4.143, 9.269, 6.84], [2.178, 2.19, 1.464], [9.441, 2.186, 6.526], [4.731, 4.124, 10.584], [4.823, 4.558, 7.907], [9.977, 5.634, 3.532], [0.121, 9.841, 4.019], [5.775, 6.441, 9.801], [7.77, 9.613, 3.372], [10.876, 7.769, 2.523], [11.018, 2.284, 1.432], [3.9, 4.02, 2.4], [4.723, 11.397, 11.468], [0.765, 0.994, 10.873], [9.834, 0.019, 11.103], [3.963, 1.199, 6.464], [1.462, 5.051, 8.113], [5.418, 10.52, 2.45], [4.663, 1.58, 2.055], [5.468, 1.918, 8.809], [6.109, 5.826, 6.034], [2.847, 9.569, 10.992], [1.419, 7.705, 8.69], [8.205, 4.201, 5.254], [3.761, 11.151, 9.01], [6.044, 10.98, 7.369], [1.416, 5.592, 4.154], [6.359, 9.136, 5.439], [11.31, 0.189, 6.051], [9.322, 9.229, 0.805], [0.894, 3.643, 11.209], [3.846, 6.613, 3.318], [6.526, 8.4, 7.883], [0.38, 2.609, 7.885]], "Si": [[0.691, 11.21, 4.739], [7.736, 8.713, 4.703], [3.538, 2.491, 5.552], [4.485, 0.058, 1.595], [4.821, 4.94, 6.345], [0.725, 5.16, 0.285], [1.677, 6.218, 9.231], [9.511, 3.232, 5.276], [3.4, 2.5, 2.493], [1.721, 3.474, 7.792], [4.161, 10.348, 10.369], [10.092, 6.41, 2.106], [5.759, 9.442, 6.893], [6.864, 9.952, 2.072], [11.117, 0.032, 10.117], [9.205, 10.849, 0.955], [0.378, 9.03, 2.634], [8.19, 8.09, 0.547], [4.552, 5.755, 10.584], [0.874, 2.215, 0.498], [0.53, 9.044, 8.496]]}}, "run_times": ["melt and quench on the learned potential PET-MAD-S 1.6 (with VASP's single points, to correct its pressure), 6 runs (99 to 102 atoms): 6,872 to 10,758 s each on 4 vCPUs (AMD EPYC).", "r²SCAN+rVV10 relaxation in VASP, 6 runs (99 to 102 atoms): 519 to 1,126 s each on 16 vCPUs (AMD EPYC, Intel Xeon).", "r²SCAN response to a field in VASP, 4 runs (99 to 102 atoms): 1,410 to 2,444 s each on 16 vCPUs (AMD EPYC, Intel Xeon).", "r²SCAN+rVV10 force constants in VASP, 4 runs (99 to 102 atoms): 1,139 to 3,195 s each on 16 vCPUs (AMD EPYC, Intel Xeon).", "r²SCAN+rVV10 elastic constants in VASP, 6 runs (99 to 102 atoms): 1,441 to 3,638 s each on 16 vCPUs (AMD EPYC, Intel Xeon).", "HSE06 levels in VASP, 4 runs (99 to 102 atoms): 204 to 320 s each on 16 vCPUs (AMD EPYC, Intel Xeon).", "r²SCAN optical spectrum in VASP, 4 runs (99 to 102 atoms): 504 to 1,107 s each on 16 vCPUs (AMD EPYC).", "r²SCAN response to a field in VASP (again, by damped steps, as the Born charges had missed their sum rule) (102 atoms): 3,718 s on 16 vCPUs (Intel Xeon)."]}